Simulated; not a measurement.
{"material": "amorphous Si₇₅Al₂₅ oxynitride with 51% N", "nominal_atomic_percent": {"Al": 10.02, "N": 30.55, "O": 29.35, "Si": 30.07}, "how_its_cells_were_made": "The learned potential PET-MAD-S 1.6 cooled 6 melts of about 99 atoms (starting temperature 3700 to 4300 K) at 82 to 94 K/ps, with its pressure corrected to DFT's, to 45% of their starting temperature, and then to 300 K in a few ps. VASP, in r²SCAN+rVV10 without spin, then relaxed each glass's atoms and volume at 0 K. Springs kept the hot anions from pairing. So fast a quench leaves more disorder than a real glass has, and the composition may really crystallise or unmix.", "cell": "Number 2 of 6. One cell's values scatter about the glass's.", "atoms_in_the_cell": {"Al": 10, "N": 30, "O": 28, "Si": 29}, "structure": {"method": "A learned potential's quench, last relaxed in r²SCAN+rVV10 by our DFT code.", "cubic_cell_side_angstrom": 10.498, "positions_angstrom": {"Al": [[1.29, 4.9, 7.0], [1.47, 7.84, 5.75], [9.55, 3.2, 3.67], [6.84, 1.95, 1.97], [7.05, 1.2, 8.03], [4.89, 0.6, 0.1], [6.86, 9.14, 4.87], [10.2, 7.52, 8.03], [6.21, 4.5, 7.36], [2.51, 6.81, 2.22]], "N": [[2.75, 3.21, 0.13], [6.2, 6.81, 0.05], [0.99, 1.5, 1.47], [3.88, 6.85, 9.59], [0.8, 3.04, 3.99], [5.93, 2.48, 6.68], [4.76, 5.76, 6.92], [8.88, 1.66, 2.67], [0.29, 8.88, 4.82], [8.55, 5.7, 0.48], [0.23, 0.93, 6.03], [3.03, 7.18, 5.03], [4.86, 9.21, 4.86], [5.72, 1.59, 9.21], [5.1, 2.28, 1.17], [8.2, 8.62, 0.6], [8.64, 2.61, 5.24], [2.18, 5.08, 8.61], [8.26, 10.4, 5.15], [7.42, 9.99, 8.74], [4.33, 7.31, 2.6], [8.85, 1.83, 7.92], [8.45, 7.28, 8.65], [4.95, 4.28, 9.4], [6.6, 2.08, 3.86], [9.6, 9.03, 7.21], [4.53, 4.98, 1.46], [9.26, 0.71, 0.02], [10.08, 9.71, 2.31], [3.02, 3.05, 2.95]], "O": [[1.88, 6.41, 0.7], [7.47, 4.47, 8.65], [9.63, 3.4, 9.96], [9.19, 7.14, 2.63], [2.55, 4.62, 5.53], [3.13, 1.72, 5.72], [2.25, 8.6, 2.95], [9.04, 4.56, 2.9], [3.49, 8.24, 7.31], [1.72, 0.51, 3.79], [1.8, 5.57, 3.2], [2.4, 9.79, 5.96], [4.72, 5.18, 4.19], [3.38, 2.72, 7.93], [4.92, 9.36, 0.29], [7.22, 3.34, 0.45], [7.07, 8.37, 6.4], [6.85, 0.45, 0.94], [1.1, 7.58, 9.05], [4.56, 0.21, 7.2], [6.92, 4.59, 5.72], [0.65, 6.56, 6.69], [6.82, 5.89, 2.72], [3.11, 0.59, 10.41], [5.64, 8.1, 8.42], [0.9, 1.67, 9.24], [7.37, 8.89, 3.21], [0.19, 3.61, 6.82]], "Si": [[8.3, 4.3, 10.03], [4.47, 7.1, 7.89], [5.2, 8.07, 10.0], [4.33, 1.83, 6.94], [8.11, 1.26, 4.2], [7.87, 10.16, 10.37], [9.77, 1.86, 9.35], [5.22, 5.88, 2.78], [7.92, 7.13, 10.24], [2.06, 4.18, 3.91], [1.65, 2.01, 2.93], [1.83, 0.78, 5.53], [9.78, 9.91, 5.82], [1.95, 1.67, 10.5], [8.64, 8.62, 2.26], [0.87, 9.44, 3.37], [3.84, 8.21, 3.92], [2.1, 6.49, 9.63], [6.86, 3.05, 5.28], [7.97, 8.68, 7.74], [9.77, 2.31, 6.57], [8.38, 5.79, 2.2], [9.92, 0.78, 1.58], [3.86, 5.75, 5.46], [4.98, 5.65, 10.45], [3.83, 3.38, 1.49], [3.23, 3.82, 9.11], [4.0, 9.47, 6.33], [5.79, 2.92, 10.16]]}}, "density": {"method": "The volume that VASP's r²SCAN+rVV10 gave after the learned potential's quench.", "known_error": "It was 4% from the measured density (root mean square) in 45 oxide glasses and dense films.", "g_per_cm3": 2.8}, "thermal_conductivity": {"method": "Calculated by the harmonic theory of Allen and Feldman, in r²SCAN+rVV10 without spin, by our plane-wave PAW DFT code. That relaxed the cell's atoms again at its volume, to 0.003 eV/Å, and found its force constants by perturbation theory, at 500 eV and Γ. They were interpolated to 4×4×4 wavevectors, with the long-ranged forces of the Born charges. A mode's diffusivity sums its couplings to the others by the heat flux, and we gave that sum's delta function a Gaussian's standard deviation of 1.7 meV, which is four spacings of the lower half of the modes. The modes have Bose–Einstein statistics, and the structure is frozen at every temperature. Anharmonicity, the long free paths of sound waves, any electrons' heat and a film's interfaces are left out.", "known_error": "It usually reads low, and it failed its check on films. For about 55 bulk oxide glasses at room temperature, it gave a median 0.8 of the measured value, and 0.65 to 1.1 for eight in ten. About a quarter of those were measured as diffusivities, which we multiplied by our own heat capacities. For 19 oxide and nitride films the median was 0.8 too, but that range was 0.5 to 1.6, and it predicted the changes between one laboratory's films no better than assuming none. In–Zn and In–Ga–Zn oxides read 0.45 to 0.75, and no oxide of Hf or Zr could be checked. Other temperatures are nearly unchecked, and the cold values can be much lower still, as Si₃N₄'s was at 100 K.", "cautions": ["Some of these results are doubtful; see the notes after them."], "at_300_k_w_per_m_k": 1.11, "along_x_y_and_z_at_300_k_w_per_m_k": [1.08, 1.15, 1.11], "by_temperature_w_per_m_k": {"100 K": 0.429, "150 K": 0.675, "200 K": 0.864, "250 K": 1.01, "300 K": 1.11, "400 K": 1.26, "500 K": 1.35, "600 K": 1.4}, "notes_on_the_results": {"cautions": ["In this cell, halving or doubling the Gaussian changes the value at 100 K by 11%."]}}, "dielectric_response": {"method": "Perturbation theory in r²SCAN+rVV10 by our DFT code, on a shifted 2×2×2 mesh, with the ions' part from the harmonic modes at Γ. One soft mode can dominate that part in a cell.", "known_error": "These weren't themselves checked against measurements. In 356 oxide cells both constants were a median 2% above those of a method in VASP, whose static constant erred by about 25% against measured oxides. That one was 1.6 to 1.8 times too high for five of nine films with much La or Zr, and only 0.4 to 0.6 of the four highest measured constants, those of Nb₂O₅, SrTa₂O₆, LaLuO₃ and a bismuth borate.", "electronic_dielectric_constant": 3.19, "static_dielectric_constant": 7.21, "mean_born_charges_e": {"Al": 2.81, "N": -2.22, "O": -1.87, "Si": 3.14}}, "run_times": ["r²SCAN+rVV10 relaxation, perturbation theory with a field and Allen–Feldman sums in our DFT code (97 atoms): 331 s on 16 vCPUs (AMD EPYC)."]}